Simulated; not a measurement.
{"formula": "CaFe3Si2", "space_group": "P6_3/mmc", "property": "relaxed structure and formation energy", "method": {"name": "r²SCAN", "program": "dft", "known_error": "On magnetic metals in our tests, it missed measured formation enthalpies by 0.08 eV per atom and volumes by 2% on average. Its competing phases and elements may have used any of our builds. Put on one zero, their energies agreed within 0.13 meV per atom in nine of ten, but about one magnetic run in fifty ended in another state."}, "notes": ["A learned potential took the relaxation's first steps, and DFT finished it. No distortion of lower symmetry was looked for, except any that an order of spins or orbitals brings, so the crystal may be unstable against one.", "The hull is built from a list of measured and predicted phases of these elements, in the same method. Most of those were relaxed by a learned potential and then loosely by DFT, which in a few left the potential's cell as it was.", "In our tests the cohesive energies of 22 transition metals missed by 0.4 eV per atom on average, and a compound carries its elements' errors in proportion.", "The states at the Fermi level are averaged over about 0.1 eV.", "A label such as Fe1 counts that element's sites, in the structure's order.", "The formation energy is relative to fcc Ca, ferromagnetic bcc Fe and diamond Si.", "Our list of phases has no other structure of this formula, so none was compared.", "r²SCAN puts the magnetic metals Cr, Fe and Co too low in energy beside many of their compounds, so one that has been made can seem unstable, most of all where that element is among its competing phases. In our tests, the formation energies of CoSb, Co₂P, Zr₂Co, HfCo₂, FeGe, FeSi and Cr₃Si lay about 0.1 to 0.2 eV per atom above measured ones, but those of Pt's alloys with Cr or Fe (CrPt₃, FePt, FePt₃ and Fe₃Pt) lay about as far below.", "r²SCAN can give a metal moments that are too large, or that the real one lacks, and can choose the wrong order."], "caution": "Some of these results are doubtful; see the notes after them.", "structure": {"cell": {"a": 3.957, "c": 13.901}, "sites": [["Ca", "2b", 0, 0, 0.25], ["Fe", "2a", 0, 0, 0], ["Fe", "4f", "1/3", "2/3", 0.068], ["Si", "4f", "1/3", "2/3", 0.6001]], "relaxed_in": "r²SCAN", "before_relaxation": {"source": "a calculated one from the Alexandria database", "space_group": "P6_3/mmc", "cell": {"a": 3.956, "c": 13.724}, "sites": [["Ca", "2b", 0, 0, 0.25], ["Fe", "2a", 0, 0, 0], ["Fe", "4f", "1/3", "2/3", 0.0659], ["Si", "4f", "1/3", "2/3", 0.6029]]}}, "values": {"formation_energy_eV_per_atom": -0.332, "energy_above_hull_meV_per_atom": 16, "cohesive_energy_eV_per_atom": 4.57, "band_gap_eV": 0.0, "states_at_fermi_level_per_eV_per_atom": 0.46, "unenhanced_sommerfeld_coefficient_mJ_per_K2_per_mol_of_atoms": 1.09, "density_g_per_cm3": 4.65, "volume_Å3_per_atom": 15.71, "magnetic_order": "ferromagnetic", "kind_of_order_is_decided_in_this_method": false, "net_moment_μB_per_formula_unit": 5.97, "dimensions_of_bonding": 3, "is_polar": false, "nearest_neighbours_Å": {"Fe–Si": 2.33, "Fe–Fe": 2.47, "Ca–Si": 3.09}, "neighbours": {"Ca": "6 Si at 3.09 Å and 8 Fe (6 at 3.41 and 2 at 3.48 Å)", "Fe1": "6 Fe at 2.47 Å and 6 Si at 2.67 Å", "Fe2": "4 Si (3 at 2.33 and 1 at 2.34 Å), 3 Fe at 2.47 Å and 3 Ca at 3.41 Å [3 more Fe at 2.97 Å]", "Si": "7 Fe (3 at 2.33, 1 at 2.34 and 3 at 2.67 Å) and 3 Ca at 3.09 Å"}, "shortest_distances_of_other_pairs_Å": {"Si–Si": 3.6, "Ca–Ca": 3.96}, "lowest_mixture_of_other_formulas": [{"formula": "Fe3Si", "space_group": "Pm-3n", "share_of_atoms": 0.667, "formation_energy_eV_per_atom": -0.217, "structure_is_from": "our own calculations"}, {"formula": "CaSi", "space_group": "Cmcm", "share_of_atoms": 0.333, "formation_energy_eV_per_atom": -0.609, "structure_is_from": "the Materials Project"}], "energy_above_that_mixture_meV_per_atom": 16}, "notes_on_the_results": {"notes": ["The Fe₃Si in the mixture lies 15 meV per atom below a measured form, which is in space group Fm-3m (COD 9015475).", "The relaxed crystal is itself among the listed phases, one from Alexandria.", "The magnetic order is undecided, since the lowest states are too close to rank with confidence."]}, "run_times": {"relaxation_and_ground_state": ["The learned potential PET-OMat, first guess at the structure, which DFT may not use (12 atoms): 9 s on 4 vCPUs (AMD EPYC).", "r²SCAN single point, 20 runs (12 atoms): from 11 s (300 k-points, light settings) to 34 s (300 k-points, spin-polarised, light settings) on 4 vCPUs (AMD EPYC), summing to 8.3 min.", "r²SCAN single point, 12 runs (spin-polarised): from 10 s (12 atoms, 300 k-points, light settings) to 42 s (48 atoms, 108 k-points, light settings) on 16 vCPUs (AMD EPYC), summing to 4.1 min.", "r²SCAN relaxation, 3 runs (spin-polarised): from 16 s (12 atoms, 300 k-points, 6 steps) to 35 s (24 atoms, 96 k-points, 6 steps) on 16 vCPUs (AMD EPYC), summing to 71 s.", "r²SCAN single point (12 atoms, 300 k-points, spin-polarised, light settings): 5.9 min on 4 vCPUs (AMD EPYC).", "r²SCAN single point with band energies (12 atoms, 676 k-points, bands at 123 k-points, spin-polarised): 25 s on 16 vCPUs (AMD EPYC).", "Together these used 2.5 vCPU-hours."]}}